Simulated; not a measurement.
{"reaction": "SiH3(tBu) → SiH4 + Me2C=CH2", "what": "β-Hydride elimination from tBu in (tert-butyl)silane, in the gas", "ligands": {"tBu": "tert-butyl"}, "about": "Each species is calculated as one uncharged molecule in vacuum, in its lowest form found, whatever its form in a real solid, liquid or vapour. Molecules are chosen to fill series, and some have never been made.", "series": ["β-Hydride elimination from tBu in MH3(tBu), in the gas", "β-Hydride elimination from X in SiH3X, in the gas", "β-Hydride elimination from tBu in Si(tBu)Z3, in the gas"], "method": {"program": "The DFT code, in Gaussian basis sets, with all electrons and scalar relativity (X2C).", "structures": "Shapes, conformers and spins were searched with the learned potential OrbMol-v2. The lowest few of each spin were then relaxed in PBE0-D3(BJ), which also gave the harmonic vibrations. That used x2c-TZVPPall on C and H, and the energies' basis on other atoms.", "energies": "Single points on those structures, each with a search for lower electronic states, in x2c-TZVPPall (quadruple zeta from K on) with added diffuse functions, and with no counterpoise correction. Open shells are unrestricted, and so is a singlet where that lowers it. Each species has the spin that is lowest in ωB97M-V, which is the main method. ωB97M(2) is a double hybrid.", "CCSD(T)": "On restricted Hartree–Fock orbitals, in x2c-TZVPPall, plus MP2's change on going to x2c-QZVPPall with added diffuse functions. Hf to Hg instead have cc-pwCVTZ-PP and cc-pwCVQZ-PP, with core potentials. The valence is correlated, with any shells just under it, and the rest is frozen. It isn't extrapolated to a complete basis.", "thermal_terms": "An ideal gas at 1 bar, of rigid rotors with PBE0-D3(BJ)'s unscaled harmonic vibrations. The entropy of modes under about 100 cm⁻¹ is damped by Grimme's formula. Only one conformer counts, so entropies and free energies of floppy molecules are rough. All the methods share these terms, and the spin–orbit shift.", "charges_and_bond_orders": "Intrinsic charges and spin populations come from the DFT code's own form of intrinsic atomic orbitals, and bond orders are Wiberg–Mayer indices in similar orbitals.", "spin_orbit_coupling": "Only degenerate radicals' first-order lowering is counted, from their PBE0 orbitals, or for a free atom from the DFT code's built-in PBE atom."}, "check_against_measurements": "This kind of step is unchecked, as the check had no such case. On 16 measured enthalpies of reductive elimination (of H2, CH4, SiH4 or a halogen, mostly from groups 13 and 14), ωB97M-V is off by a mean of 11 kJ/mol (3.7%), and passes the marks that were set beforehand.", "check_of_the_search": "Of 139 random reactions that were searched again, with 2.5 times the effort and other random starts, 0 of 263 species and 2 of 32 saddles came out over 4 kJ/mol lower. The largest fall in a barrier was 41 kJ/mol (13%). The reaction enthalpies moved by a mean of 0.1 kJ/mol (0.04%). That leaves out 1 whose repeat hadn't ended.", "products_less_reactants": {"enthalpy_at_298_K_kJ_per_mol": {"ωB97M-V": 99.8, "PBE0-D3(BJ)": 107.8, "r²SCAN-D4": 98.7, "ωB97M(2)": 100.5, "CCSD(T)": 96.6}, "agreement": "The 5 values agree on its sign. They span 11 kJ/mol, or 11% of ωB97M-V's.", "its_parts_kJ_per_mol": {"ωB97M-V electronic energy": 114.5, "spin–orbit shift": 0.0, "PBE0-D3(BJ) zero-point energy": -18.1, "heating to 298 K": 3.4}, "PBE0-D3(BJ)_entropy_at_298_K_J_per_mol_K": 153, "ωB97M-V_Gibbs_energy_at_1_bar_kJ_per_mol": {"298 K": 54, "500 K": 24, "700 K": -6}, "D3(BJ)_dispersion's_part_of_PBE0's_value_kJ_per_mol": 13.0}, "barrier": {"path": "One step, in the reactant's spin, in which a hydrogen moves from the ligand's β carbon to the centre, through a four-membered ring. No other mechanism was searched, and one may be faster.", "search": "It's the lowest found in 16 tries with the learned potential OrbMol-v2, refined in PBE0-D3(BJ). It was followed downhill to both sides in PBE0-D3(BJ) too.", "check_against_measurements": "This reaction counts as unchecked, as the check had too few cases like it. A check on 9 measured activation energies (of β-hydride elimination from alkyls of B, Al and Ga, and of the decay of SiH4, Si2H6 and GeH4) missed its marks, as only 5 gave a saddle in PBE0. With ωB97M-V added for such saddles, 9 of the same cases give one, and ωB97M-V is off by a mean of 10 kJ/mol (6.3%), and most on Si2H6, whose saddle lies under its products. Its changes between like molecules are 83% off, and too few are clear for a verdict.", "from_the_separate_reactants_to_the_saddle_without_tunnelling": {"its_parts_kJ_per_mol": {"ωB97M-V electronic energy": 373.6, "spin–orbit shift": 0.0, "PBE0-D3(BJ) zero-point energy": -14.1, "heating to 298 K": -1.0}, "PBE0-D3(BJ)_entropy_at_298_K_J_per_mol_K": 3, "ωB97M-V_Gibbs_energy_at_1_bar_kJ_per_mol": {"298 K": 358, "500 K": 357, "700 K": 357}, "D3(BJ)_dispersion's_part_of_PBE0's_value_kJ_per_mol": -0.2}, "saddle_in_PBE0-D3(BJ)": {"imaginary_wavenumber_cm⁻¹": 904, "breaking": [{"bond": "C–H", "length_Å": 1.72, "order": 0.2}, {"bond": "Si–C", "length_Å": 2.218, "order": 0.32}], "forming": [{"bond": "Si–H", "length_Å": 1.628, "order": 0.4}], "moving_hydrogen's_intrinsic_charge_e": -0.19, "centre's_intrinsic_charge_e": 0.69, "atoms_Å": "Si 0.000 0.000 0.000; H -1.469 -0.238 -0.159; H 0.196 -0.631 1.393; H 1.056 -0.753 -0.747; C 2.004 1.497 1.595; C 0.628 1.822 1.099; C -0.417 1.990 2.160; C 0.396 2.193 -0.219; H 2.009 0.538 2.127; H 2.736 1.442 0.788; H 2.334 2.261 2.306; H -0.551 1.060 2.724; H -0.102 2.758 2.875; H -1.385 2.282 1.749; H -0.520 2.707 -0.484; H 1.230 2.350 -0.892; H -0.109 0.961 -1.309"}}, "rates": {"method": "Transition-state theory for this one path, with no tunnelling or recrossing. It's capped where the step or its reverse would outrun the collisions of hard spheres 5 Å across. It's the forward rate alone, in the high-pressure limit, so a small molecule at a reactor's pressure can be far slower, and a surface far faster. The rates aren't checked against measurements, and an error of 10 kJ/mol changes one 8-fold at 300 °C. The methods share their entropies, whose error can be tenfold too, and isn't in the spread.", "200 °C": {"log10_of_the_rate_per_s": {"ωB97M-V": -26.5, "PBE0-D3(BJ)": -24.9, "r²SCAN-D4": -24.3, "ωB97M(2)": -27.4, "CCSD(T)": -27.1}, "spread_across_methods_in_powers_of_ten": 3.1, "in_ωB97M-V": {"set_by": "the saddle", "ΔH_kJ_per_mol": 358, "log10_of_the_prefactor_of_exp(−ΔH/RT)_per_s": 13.0}}, "300 °C": {"log10_of_the_rate_per_s": {"ωB97M-V": -19.5, "PBE0-D3(BJ)": -18.2, "r²SCAN-D4": -17.7, "ωB97M(2)": -20.3, "CCSD(T)": -20.0}, "spread_across_methods_in_powers_of_ten": 2.6, "in_ωB97M-V": {"set_by": "the saddle", "ΔH_kJ_per_mol": 357, "log10_of_the_prefactor_of_exp(−ΔH/RT)_per_s": 13.1}}, "400 °C": {"log10_of_the_rate_per_s": {"ωB97M-V": -14.6, "PBE0-D3(BJ)": -13.5, "r²SCAN-D4": -13.0, "ωB97M(2)": -15.3, "CCSD(T)": -15.0}, "spread_across_methods_in_powers_of_ten": 2.2, "in_ωB97M-V": {"set_by": "the saddle", "ΔH_kJ_per_mol": 357, "log10_of_the_prefactor_of_exp(−ΔH/RT)_per_s": 13.1}}}, "species": [{"species": "SiH3(tBu)", "name": "(tert-butyl)silane", "formula": "C4H12Si", "spin": "singlet", "starts_relaxed": {"by the learned potential": 16, "by DFT, until clearly higher": 1}, "in_PBE0-D3(BJ)": {"bonds_to_the_centre": [{"ligand": "H", "count": 3, "distances_Å": {"Si–H": 1.489}, "bond_order": 0.96, "relaxed_force_constant_N_per_m": 278, "ligand's_intrinsic_charge_e": -0.13}, {"ligand": "tBu", "count": 1, "distances_Å": {"Si–C": 1.891}, "bond_order": 0.88, "relaxed_force_constant_N_per_m": 261, "ligand's_intrinsic_charge_e": -0.23}], "angles_degrees": {"C–Si–H": [110], "H–Si–H": [109]}, "centre's_charge_e": {"intrinsic": 0.61, "Bader": 2.69}, "dipole_moment_D": 0.83, "highest_filled_level_eV": -7.88, "orbital_gap_eV": 7.65, "zero_point_energy_kJ_per_mol": 382.7, "entropy_at_298_K_J_per_mol_K": 341, "strongest_harmonic_infrared_bands_[cm⁻¹,km/mol]": [[919, 221], [942, 85], [2204, 318], [3022, 101], [3092, 74]], "atoms_Å": "Si 0.000 0.000 0.000; H -1.371 -0.118 -0.569; H 0.115 -0.935 1.153; H 0.982 -0.410 -1.042; C 1.744 1.866 1.134; C 0.332 1.777 0.556; C -0.689 2.168 1.622; C 0.207 2.710 -0.647; H 1.869 1.212 2.000; H 2.502 1.595 0.395; H 1.953 2.890 1.461; H -0.625 1.521 2.501; H -0.510 3.196 1.955; H -1.712 2.118 1.241; H 0.397 3.745 -0.342; H 0.926 2.461 -1.431; H -0.794 2.674 -1.085"}}, {"species": "SiH4", "name": "silane", "formula": "H4Si", "spin": "singlet", "starts_relaxed": {"by the learned potential": 16, "by DFT, until clearly higher": 3}, "in_PBE0-D3(BJ)": {"bonds_to_the_centre": [{"ligand": "H", "count": 4, "distances_Å": {"Si–H": 1.484}, "bond_order": 0.98, "relaxed_force_constant_N_per_m": 286, "ligand's_intrinsic_charge_e": -0.11}], "angles_degrees": {"H–Si–H": [109]}, "centre's_charge_e": {"intrinsic": 0.46, "Bader": 2.68}, "dipole_moment_D": 0.0, "highest_filled_level_eV": -9.85, "orbital_gap_eV": 9.75, "zero_point_energy_kJ_per_mol": 81.3, "entropy_at_298_K_J_per_mol_K": 205, "strongest_harmonic_infrared_bands_[cm⁻¹,km/mol]": [[904, 364], [2238, 315]], "atoms_Å": "Si 0.000 0.000 0.000; H -0.189 -1.051 -1.030; H -1.316 0.583 0.359; H 0.622 -0.597 1.207; H 0.883 1.065 -0.537"}}, {"species": "Me2C=CH2", "name": "isobutene", "formula": "C4H8", "smiles": "C=C(C)C", "spin": "singlet"}], "run_times": ["search over shapes, conformers and spins, with the learned potential OrbMol-v2, 3 runs (5 to 17 atoms): 9 to 24 s each on 4 vCPUs (AMD EPYC, Intel Xeon).", "PBE0-D3(BJ) relaxations and vibrations, in the DFT code (17 atoms): 45 s on 8 vCPUs (AMD EPYC).", "single points in four functionals, with PBE0's charges and bond orders, in the DFT code, 2 runs (17 atoms): 44 to 63 s each on 8 vCPUs (AMD EPYC).", "PBE0-D3(BJ) relaxations and vibrations, in the DFT code, 2 runs (5 to 12 atoms): 13 to 16 s each on 4 vCPUs (AMD EPYC).", "single points in four functionals, with PBE0's charges and bond orders, in the DFT code, 2 runs (5 to 12 atoms): 12 to 53 s each on 4 vCPUs (AMD EPYC).", "CCSD(T) in a triple-zeta basis, and MP2 in a quadruple-zeta one, in the DFT code, 2 runs (17 atoms): 55 to 79 s each on 16 vCPUs (AMD EPYC).", "CCSD(T) in a triple-zeta basis, and MP2 in a quadruple-zeta one, in the DFT code (5 atoms): 3 s on 4 vCPUs (AMD EPYC).", "CCSD(T) in a triple-zeta basis, and MP2 in a quadruple-zeta one, in the DFT code (12 atoms): 16 s on 8 vCPUs (AMD EPYC).", "search for the saddle point, with the learned potential OrbMol-v2 (17 atoms): 148 s on 4 vCPUs (AMD EPYC).", "PBE0-D3(BJ) saddle search and vibrations, in the DFT code (17 atoms): 109 s on 8 vCPUs (AMD EPYC)."]}